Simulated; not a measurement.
{"formula": "Cs4Hg3Cl10", "space_group": "I4/mmm", "property": "relaxed structure and formation energy", "method": {"name": "r²SCAN+rVV10", "program": "dft"}, "notes": ["A learned potential took the relaxation's first steps, and DFT finished it. No distortion of lower symmetry was looked for, except any that an order of spins or orbitals brings, so the crystal may be unstable against one.", "The values with spin–orbit coupling rest on a further run, with no atom moved. All the others leave it out.", "The hull is built from a list of measured and predicted phases of these elements, in the same method. Most of those were relaxed by a learned potential and then loosely by DFT, which in a few left the potential's cell as it was.", "A label such as Cs1 counts that element's sites, in the structure's order.", "The formation energy is relative to bcc Cs, solid Hg and Cl₂ molecules.", "Our list of phases has no other structure of this formula, so none was compared."], "caution": "Some of these results are doubtful; see the notes after them.", "values": {"formation_energy_eV_per_atom": -1.601, "energy_above_hull_meV_per_atom": 1, "cohesive_energy_eV_per_atom": 2.69, "band_gap_eV": 0.41, "gap_is_direct": false, "least_direct_gap_eV": 1.75, "density_g_per_cm3": 4.67, "volume_Å3_per_atom": 31.12, "magnetic_order": "none", "formation_energy_with_spin_orbit_eV_per_atom": -1.596, "band_gap_with_spin_orbit_eV": 0.35, "least_direct_gap_with_spin_orbit_eV": 1.69, "dimensions_of_bonding": 3, "is_polar": false, "nearest_neighbours_Å": {"Hg–Cl": 2.59, "Cs–Cl": 3.43}, "neighbours": {"Cs1": "9 Cl (1 at 3.43, 4 at 3.53 and 4 at 3.77 Å)", "Cs2": "12 Cl (4 at 3.68, 4 at 3.71 and 4 at 3.75 Å) [CsCl₁₂ cuboctahedron]", "Hg1 and Hg2": "6 Cl at 2.59 to 2.68 Å [HgCl₆ octahedron, angles 86 to 94°]", "Cl1, Cl2 and Cl4": "2 Hg at 2.64 to 2.68 Å (173 to 180° apart) and 4 Cs at 3.53 to 3.75 Å", "Cl3": "1 Hg at 2.59 Å and 5 Cs (1 at 3.43 and 4 at 3.77 Å)"}, "lowest_mixture_of_other_formulas": [{"formula": "Cs3Hg2Cl7", "space_group": "I4/mmm", "share_of_atoms": 0.706, "formation_energy_eV_per_atom": -1.645, "structure_is_from": "Alexandria"}, {"formula": "CsHgCl3", "space_group": "P3_2", "share_of_atoms": 0.294, "formation_energy_eV_per_atom": -1.502, "structure_is_from": "the Materials Project"}], "energy_above_that_mixture_meV_per_atom": 1}, "structure": {"cell": {"a": 5.302, "c": 37.643}, "sites": [["Cs", "4e", 0, 0, 0.3012], ["Cs", "4e", 0, 0, 0.4322], ["Hg", "2a", 0, 0, 0], ["Hg", "4e", 0, 0, 0.1412], ["Cl", "4c", 0, 0.5, 0], ["Cl", "4e", 0, 0, 0.07], ["Cl", "4e", 0, 0, 0.2101], ["Cl", "8g", 0, 0.5, 0.1368]], "relaxed_in": "r²SCAN+rVV10", "before_relaxation": {"source": "a calculated one from the Alexandria database", "space_group": "I4/mmm", "cell": {"a": 5.436, "c": 38.422}, "sites": [["Cs", "4e", 0, 0, 0.301], ["Cs", "4e", 0, 0, 0.432], ["Hg", "2a", 0, 0, 0], ["Hg", "4e", 0, 0, 0.1409], ["Cl", "4c", 0, 0.5, 0], ["Cl", "4e", 0, 0, 0.0699], ["Cl", "4e", 0, 0, 0.2092], ["Cl", "8g", 0, 0.5, 0.1375]]}}, "notes_on_the_results": {"notes": ["With a gap as narrow as this crystal's, r²SCAN+rVV10 can put the wrong valley lowest, as it does in Ge.", "Through its 6 Cl, Hg1 shares corners with 6 Hg (Hg–Cl–Hg 180°). Through its 6 Cl, Hg2 shares corners with 5 Hg (Hg–Cl–Hg 173 to 180°). That count leaves out Cs.", "The relaxed crystal is itself among the listed phases, one from Alexandria.", "No moments survive from a start with parallel spins.", "The band gap is indirect, from the zone-boundary point k = (0.5, 0.5, 0.5) to Γ. The least direct gap lies at Γ. Here k is in the reciprocal axes of the conventional cell.", "In r²SCAN+rVV10, a gap as narrow as this crystal's is often half the real one, or less."], "on_the_method": {"known_error": "On compounds with a large volume per atom in our tests, it missed measured formation enthalpies by 0.06 eV per atom and volumes by 1.7% on average. Its competing phases and elements may have used any of our builds. Put on one zero, their energies agreed within 0.13 meV per atom in nine of ten, but about one magnetic run in fifty ended in another state."}}, "run_times": {"relaxation_and_ground_state": ["The learned potential PET-MAD, first guess at the structure, which DFT may not use (17 atoms): 11 s on 4 vCPUs (Intel Xeon).", "r²SCAN+rVV10 single point, 3 runs (17 atoms): from 17 s (25 k-points) to 32 s (81 k-points) on 4 vCPUs (Intel Xeon), summing to 81 s.", "r²SCAN+rVV10 single point (17 atoms, 200 k-points): 14 s on 16 vCPUs (Intel Xeon).", "r²SCAN+rVV10 relaxation (17 atoms, 49 k-points, 5 steps): 13 s on 16 vCPUs (Intel Xeon).", "r²SCAN+rVV10 single point with band energies, 2 runs (17 atoms, 49 k-points): 10 s (bands at 12 k-points) and 16 s (bands at 34 k-points) on 16 vCPUs (Intel Xeon).", "r²SCAN+rVV10+SOC single point with band energies (17 atoms, 25 k-points, bands at 10 k-points): 9 s on 16 vCPUs (AMD EPYC).", "Together these used 23 vCPU-minutes."]}}